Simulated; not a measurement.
{"formula": "Sc2MnSi2", "space_group": "C2/m", "property": "plasma frequency and Fermi velocity", "method": {"name": "r²SCAN", "program": "The DFT code and BoltzTraP2 26.3.1", "known_error": "In our tests on 28 metals, its plasma frequencies missed the measured ones by 13% in the median and were mostly too high, most of all in the magnets Fe and FeSn, at 1.7 and 2.6 times the measured."}, "notes": ["BoltzTraP2 interpolated the bands from 907 irreducible k-points. The sums over the Fermi surface are at 300 K, without spin–orbit coupling. The plasma frequency is Drude's, unscreened. All electrons are taken to have one mean free path λ, which isn't calculated. Correlations that make electrons heavier are left out.", "These are the figures of the magnetic order that is given, and can change much with that order.", "The remaining notes are on the crystal's structure and ground state.", "r²SCAN can give a metal moments that are too large, or that the real one lacks, and can choose the wrong order."], "structure": {"cell": {"a": 10.208, "b": 4.003, "c": 9.495, "beta": 117.76}, "sites": [["Sc", "4i", 0.0066, 0, 0.1777], ["Sc", "4i", 0.1844, 0, 0.6073], ["Mn", "4i", 0.2758, 0, 0.1326], ["Si", "4i", 0.366, 0, 0.9342], ["Si", "4i", 0.4832, 0, 0.6167]], "relaxed_in": "r²SCAN", "starting_structure": "a calculated one from the Alexandria database"}, "values": {"plasma_frequency_eV": 1.08, "rms_fermi_velocity_1e5_m_per_s": 1.53, "resistivity_times_mean_free_path_1e-16_ohm_m2": 76.2, "lowest_plasma_frequency_eV": 1.0, "highest_plasma_frequency_eV": 1.16, "resistivity_times_mean_free_path_along_best_axis_1e-16_ohm_m2": 62.1, "resistivity_times_mean_free_path_along_worst_axis_1e-16_ohm_m2": 92.0}, "ground_state": {"method": "r²SCAN", "program": "dft", "energy_above_hull_meV_per_atom": 1, "magnetic_order": "antiferromagnetic"}, "notes_on_the_results": {"notes": ["The plasma frequency is 1.16 eV at 13° from the normal to the ab plane, 1.06 along b and 1.00 at 13° from a, with a root mean square of 1.08. On their own k-mesh, these sums have 0.32 states per eV and atom at the Fermi level.", "The resistivity times λ is 62.1 × 10⁻¹⁶ Ω m² at 5° from the normal to the ab plane, 80.5 along b and 92.0 at 5° from a, with a harmonic mean of 76.2."]}, "run_times": {"this_property": ["r²SCAN single point with band energies, 5 runs (10 atoms, 540 k-points, spin-polarised): from 36 s (bands at 134 k-points) to 70 s (bands at 907 k-points) on 16 vCPUs (AMD EPYC), summing to 4.2 min.", "BoltzTraP2, band interpolation and Boltzmann transport, 3 runs (10 atoms, 10 bands): from 4 s (134 irreducible k-points) to 7 s (907 irreducible k-points) on 4 vCPUs (Intel Xeon), summing to 16 s.", "Together these used 69 vCPU-minutes."]}}